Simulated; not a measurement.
{"formula": "Sc2IrPdAl4", "space_group": "Amm2", "property": "Mössbauer parameters", "of": {"nucleus": "193Ir"}, "method": {"name": "r²SCAN", "program": "dft", "known_error": "These runs use's own PAW data, which differ from the ground state's."}, "notes": ["Spin–orbit coupling is left out, which can move the gradients at and beside Ir. In our tests it moved some heavy elements' by next to nothing, and Bi's in Bi₂Se₃ by over half."], "structure": {"cell": {"a": 6.87, "b": 4.154, "c": 9.654}, "sites": [["Sc", "2a", 0, 0, 0], ["Sc", "2b", 0.5, 0, 0.1432], ["Ir", "2a", 0, 0, 0.2813], ["Pd", "2b", 0.5, 0, 0.862], ["Al", "4c", 0.1965, 0, 0.7146], ["Al", "4c", 0.3004, 0, 0.4295]], "relaxed_in": "r²SCAN", "starting_structure": "a calculated one from the Open Quantum Materials Database"}, "values": {"sites": {"Ir": {"isomer_shift_mm_per_s": 1.1, "quadrupole_splitting_mm_per_s": -1.4, "Vzz_1e21_V_per_m2": -8.2, "asymmetry": 0.8, "Vzz_axis": "along b"}}}, "ground_state": {"method": "r²SCAN", "program": "dft", "energy_above_hull_meV_per_atom": 40, "magnetic_order": "none"}, "notes_on_the_results": {"notes": ["The parameters are for atoms at rest. Velocities are for the γ ray of 73 keV. The splitting has the sign of eQVzz, for the ground level's tabulated quadrupole moment Q of +751 mb (Stone, IAEA, INDC(NDS)-0833, 2021).", "By Löwdin's projections in the DFT code, Ir's d orbitals hold 8.21 electrons, and dxy + dx²−y² − (dxz + dyz)/2 − dz² is −0.02, with z along the axis of Vzz. These counts move charge from anions to cations, so they compare only between sites with like neighbours, and to about 0.03 electron. A positive imbalance makes Vzz more positive, but uneven p orbitals, which aren't counted, often outweigh it.", "The isomer shift is against Ir metal, from the density at the nucleus by a straight line that is fitted to the measured shifts of 7 sites. So few sites make the known error itself unsure, and five of them are complex ions, which we calculated in salts of our own choice."]}, "run_times": {"this_property": ["r²SCAN single point with electric field gradients (8 atoms, 2,880 k-points): 60 s on 4 vCPUs (Intel Xeon).", "r²SCAN single point with electric field gradients on a coarser k-mesh as a check (8 atoms, 1,350 k-points): 90 s on 4 vCPUs (Intel Xeon).", "r²SCAN single point (8 atoms, 600 k-points): 32 s on 4 vCPUs (AMD EPYC).", "Together these used 12 vCPU-minutes."]}}